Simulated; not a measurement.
{"formula": "V2WRu9", "space_group": "R3m", "property": "Bader charges", "method": {"name": "r²SCAN, with Bader's analysis of the density", "program": "our DFT code", "known_error": "In our tests on over 100 crystals, our DFT code's and VASP's mean charges of an element differed by 0.01 e in the median, and by about 0.3 e at most, in perchlorates, where our DFT code's match a calculation with all the electrons."}, "notes": ["Sites are numbered by element in the order of the structure's list, and are given only where an element's atoms differ by 0.05 e or more.", "A Bader charge is not an oxidation state: in a salt it's usually smaller, and in an alloy it also counts how the atoms share the space.", "Our own script averages the atoms' charges, and gives any maximum of the density on a bond between two like atoms of a non-metal or metalloid to those atoms.", "Electrons between the atoms, as in an electride, count as an atom's unless the density has a maximum there.", "The values leave out spin–orbit coupling."], "structure": {"cell": {"a": 5.416, "c": 19.374}, "sites": [["V", "3a", 0, 0, 0], ["V", "3a", 0, 0, 0.2298], ["W", "3a", 0, 0, 0.4478], ["Ru", "9b", 0.1663, 0.8337, 0.3378], ["Ru", "9b", 0.1687, 0.8313, 0.5588], ["Ru", "9b", 0.1713, 0.8287, 0.7804]], "relaxed_in": "r²SCAN", "starting_structure": "a calculated one, made by putting other elements into a structure from the Materials Project or the Crystallography Open Database and relaxing it with the learned potential PET-OMat"}, "values": {"mean_charges_e": {"V": 1.17, "W": 0.9, "Ru": -0.36}, "charges_of_unlike_sites_e": {"Ru1": -0.37, "Ru2": -0.39, "Ru3": -0.32}, "mean_basin_volumes_Å3": {"V": 9.2, "W": 12.9, "Ru": 14.8}}, "ground_state": {"method": "r²SCAN", "program": "our DFT code", "energy_above_hull_meV_per_atom": 67, "magnetic_order": "none"}, "run_times": {"this_property": ["Our DFT code, r²SCAN single point with Bader charges (12 atoms, 675 k-points): 60 s on 4 vCPUs (AMD EPYC)."]}}